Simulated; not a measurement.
{"formula": "Rb2Y2NpSe6", "space_group": "C2/m", "property": "magnetic ground state among collinear orders", "method": {"name": "r²SCAN+rVV10", "program": "dft", "known_error": "On compounds of Ce, Yb and the actinides in our tests, it told rightly whether a magnet has a net moment or is an antiferromagnet in 29 of 41, and gave moments to 30 of 43 that have no magnetic order."}, "notes": ["The moments are spins alone, and a site's is that within a sphere whose radius is about 0.4 of its atom's shortest bond.", "A label such as Se1 counts that element's sites, in the structure's order.", "The values with spin–orbit coupling rest on a further run, with no atom moved and the spins started along c. All the others leave it out. A small change in an actinide's spin doesn't show that the coupling matters little.", "A partly filled 5f shell has several states in r²SCAN, and a calculation can end in one that is up to 0.1 eV per atom above the lowest, with another gap and another ranking of the magnetic orders.", "The moments on neptunium are the spins alone, without the orbital moment, which opposes the spin and is usually as large or larger. The real moments on neptunium, and their order, may be quite different, or they may vanish.", "r²SCAN puts the filled 5f levels of neptunium too high and the empty ones too low, so the real gap may be much wider than r²SCAN's.", "With spin–orbit coupling a gap in r²SCAN+rVV10 is usually too narrow, so it needn't be nearer the real one than the gap without.", "The nearest spins form triangles, whose three spins can't all be opposed. So a non-collinear order, which this search leaves out, may be lower."], "caution": "Some of these results are doubtful; see the notes after them.", "values": {"magnetic_order": "antiferromagnetic", "kind_of_order_is_decided_in_this_method": true, "net_moment_μB_per_formula_unit": 0.0, "site_moments_μB": {"Np": [3.05, -3.05], "Se1": [0.03, -0.03], "Se2": [0.03, -0.03]}, "with_spin_orbit": {"sizes_of_spin_moments_μB": {"Np": 2.89}}, "without_it_on_the_same_k_points": {"sizes_of_spin_moments_μB": {"Np": 3.05}}, "list_of_orders": [{"order": "the ground state's order (spins opposed in 2/3 of the Np–Np pairs at 7.18 Å and all at 8.40 Å)", "energy_meV_per_magnetic_atom": -1.0}, {"order": "spins opposed in 2/3 of the Np–Np pairs at 7.18 Å and none at 8.40 Å", "energy_meV_per_magnetic_atom": -1.0}, {"order": "spins opposed in none of the Np–Np pairs at 7.18 Å and all at 8.40 Å", "energy_meV_per_magnetic_atom": -0.1}, {"order": "parallel spins", "energy_meV_per_magnetic_atom": 0}]}, "structure": {"cell": {"a": 7.185, "b": 12.439, "c": 8.402, "beta": 106.81}, "sites": [["Rb", "4g", 0, 0.1686, 0], ["Y", "4h", 0, 0.3334, 0.5], ["Np", "2c", 0, 0, 0.5], ["Se", "4i", 0.2638, 0, 0.306], ["Se", "8j", 0.2305, 0.1645, 0.6943]], "relaxed_in": "r²SCAN+rVV10", "starting_structure": "a calculated one from the Alexandria database"}, "ground_state": {"method": "r²SCAN+rVV10", "program": "dft", "energy_above_hull_meV_per_atom": 11}, "notes_on_the_results": {"notes": ["By their coarse meshes of k-points, the list's energies can be several meV off.", "Spins are opposed in 2/3 of the Np–Np pairs at 7.18 Å and in all at 8.40 Å. The spins form alternating (1 1 −1) layers, 5.5 Å apart. With its spins parallel, the net moment is 3.00 μB per formula unit, which counts the spin outside the spheres too. The spins lie 7.2 Å or more apart and hardly couple, so they would be paramagnetic at all but the lowest temperatures.", "This is the lowest state found from six collinear starts. The list's distances and energies, per Np, are from rougher runs with fewer k-points, on the structure relaxed from parallel spins. With the full k-points, and relaxed only where that promised a gain, this state lies 0.9 meV per Np below parallel spins. Relaxing this order promised next to no gain, so its structure is the one to which the parallel start relaxed.", "The ground state's band edges weren't searched for again with spin–orbit coupling, so its gap with that may be too wide."]}}